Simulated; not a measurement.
{"reaction": "V(OSiMe3)4 → V(OSiMe3)3 + OSiMe3", "what": "Loss of OSiMe3 from tetrakis(trimethylsiloxo)vanadium as a radical, in the gas", "ligands": {"OSiMe3": "trimethylsiloxo"}, "about": "Each species is calculated as one uncharged molecule in vacuum, in its lowest form found, whatever its form in a real solid, liquid or vapour. Molecules are chosen to fill series, and some have never been made.", "series": ["Loss of OSiMe3 from M(OSiMe3)4 as a radical, in the gas", "Loss of X from VX4 as a radical, in the gas"], "method": {"program": "The DFT code, in Gaussian basis sets, with all electrons and scalar relativity (X2C).", "structures": "Shapes, conformers and spins were searched with the learned potential OrbMol-v2. The lowest few of each spin were then relaxed in PBE0-D3(BJ), which also gave the harmonic vibrations. That used x2c-TZVPPall on C and H, and the energies' basis on other atoms.", "energies": "Single points on those structures, each with a search for lower electronic states, in x2c-TZVPPall (quadruple zeta from K on) with added diffuse functions, and with no counterpoise correction. Open shells are unrestricted, and so is a singlet where that lowers it. Each species has the spin that is lowest in ωB97M-V, which is the main method. ωB97M(2) is a double hybrid. Its second-order term can fail badly for a partly filled d shell, above all in the first row.", "thermal_terms": "An ideal gas at 1 bar, of rigid rotors with PBE0-D3(BJ)'s unscaled harmonic vibrations. The entropy of modes under about 100 cm⁻¹ is damped by Grimme's formula. Only one conformer counts, so entropies and free energies of floppy molecules are rough. All the methods share these terms, and the spin–orbit shift.", "charges_and_bond_orders": "Intrinsic charges and spin populations come from the DFT code's own form of intrinsic atomic orbitals, and bond orders are Wiberg–Mayer indices in similar orbitals.", "spin_orbit_coupling": "Only degenerate radicals' first-order lowering is counted, from their PBE0 orbitals, or for a free atom from the DFT code's built-in PBE atom."}, "check_against_measurements": "This reaction counts as unchecked, as the check had too few cases like it. On 30 measured transition metals' bond enthalpies (nearly all to F, Cl or methyl, and none of them to Zr or Hf), ωB97M-V is off by a mean of 18 kJ/mol (4.8%), and passes the marks that were set beforehand.", "check_of_the_search": "Of 139 random reactions that were searched again, with 2.5 times the effort and other random starts, 0 of 263 species and 2 of 32 saddles came out over 4 kJ/mol lower. The largest fall in a barrier was 41 kJ/mol (13%). The reaction enthalpies moved by a mean of 0.1 kJ/mol (0.04%). That leaves out 1 whose repeat hadn't ended.", "products_less_reactants": {"enthalpy_at_298_K_kJ_per_mol": {"ωB97M-V": 394.7, "PBE0-D3(BJ)": 396.2, "r²SCAN-D4": 418.3, "ωB97M(2)": 421.1}, "agreement": "The 4 values agree on its sign. They span 26 kJ/mol, or 7% of ωB97M-V's.", "its_parts_kJ_per_mol": {"ωB97M-V electronic energy": 404.5, "spin–orbit shift": -0.7, "PBE0-D3(BJ) zero-point energy": -10.9, "heating to 298 K": 1.8}, "PBE0-D3(BJ)_entropy_at_298_K_J_per_mol_K": 224, "ωB97M-V_Gibbs_energy_at_1_bar_kJ_per_mol": {"298 K": 328, "500 K": 280, "700 K": 233}, "D3(BJ)_dispersion's_part_of_PBE0's_value_kJ_per_mol": 35.7}, "the_broken_bond_in_PBE0-D3(BJ)": {"ligand": "OSiMe3", "distances_Å": {"V–O": 1.782}, "bond_order": 0.89, "relaxed_force_constant_N_per_m": 359, "ligand's_intrinsic_charge_e": -0.42, "ligand's_Bader_charge_e": -0.57, "electronic_energy_to_part_the_unrelaxed_fragments_kJ_per_mol": 453, "their_relaxation_afterwards_kJ_per_mol": {"the rest": -43, "the ligand": -4}}, "ceilings_on_the_rate": {"method": "A rough ceiling, as no path was searched: the equilibrium constant, times the rate at which the two products would rejoin if every collision of hard spheres 5 Å across did so, and at most kT/h. A barrier to rejoining, a change of spin or the need to line up makes the real rate lower, perhaps by powers of ten. It's the forward rate alone, in the high-pressure limit, so a small molecule at a reactor's pressure can be far slower, and a surface far faster. The rates aren't checked against measurements, and an error of 10 kJ/mol changes one 8-fold at 300 °C. The methods share their entropies, whose error can be tenfold too, and isn't in the spread.", "200 °C": {"log10_of_the_rate_per_s": {"ωB97M-V": -22.0, "PBE0-D3(BJ)": -22.1, "r²SCAN-D4": -24.6, "ωB97M(2)": -24.9}, "spread_across_methods_in_powers_of_ten": 2.9, "in_ωB97M-V": {"set_by": "the products' parting", "ΔH_kJ_per_mol": 393, "log10_of_the_prefactor_of_exp(−ΔH/RT)_per_s": 21.4}}, "300 °C": {"log10_of_the_rate_per_s": {"ωB97M-V": -14.3, "PBE0-D3(BJ)": -14.5, "r²SCAN-D4": -16.5, "ωB97M(2)": -16.7}, "spread_across_methods_in_powers_of_ten": 2.4, "in_ωB97M-V": {"set_by": "the products' parting", "ΔH_kJ_per_mol": 392, "log10_of_the_prefactor_of_exp(−ΔH/RT)_per_s": 21.4}}, "400 °C": {"log10_of_the_rate_per_s": {"ωB97M-V": -9.0, "PBE0-D3(BJ)": -9.1, "r²SCAN-D4": -10.8, "ωB97M(2)": -11.0}, "spread_across_methods_in_powers_of_ten": 2.0, "in_ωB97M-V": {"set_by": "the products' parting", "ΔH_kJ_per_mol": 391, "log10_of_the_prefactor_of_exp(−ΔH/RT)_per_s": 21.3}}}, "species": [{"species": "V(OSiMe3)4", "name": "tetrakis(trimethylsiloxo)vanadium", "formula": "C12H36O4Si4V", "spin": "doublet", "⟨S²⟩_in_ωB97M-V": 0.754, "starts_relaxed": {"by the learned potential": 48, "by DFT, until clearly higher": 2}, "in_PBE0-D3(BJ)": {"bonds_to_the_centre": [{"ligand": "OSiMe3", "count": 2, "distances_Å": {"V–O": 1.758}, "bond_order": 0.95, "relaxed_force_constant_N_per_m": 392, "ligand's_intrinsic_charge_e": -0.37}, {"ligand": "OSiMe3", "count": 2, "distances_Å": {"V–O": 1.782}, "bond_order": 0.89, "relaxed_force_constant_N_per_m": 359, "ligand's_intrinsic_charge_e": -0.42}], "angles_degrees": {"O–V–O": [105, 108, 109, 117]}, "centre's_charge_e": {"intrinsic": 1.56, "Bader": 2.22}, "centre's_intrinsic_spin_population": 0.96, "dipole_moment_D": 0.67, "highest_filled_level_eV": -5.99, "orbital_gap_eV": 3.94, "zero_point_energy_kJ_per_mol": 1212.9, "entropy_at_298_K_J_per_mol_K": 936, "strongest_harmonic_infrared_bands_[cm⁻¹,km/mol]": [[864, 995], [892, 808], [928, 998], [941, 1438], [1272, 278]], "atoms_Å": "V 0.000 0.000 0.000; C -1.327 2.376 -3.699; Si -0.305 0.948 -3.075; C -0.938 -0.671 -3.752; C 1.494 1.185 -3.513; O -0.462 0.924 -1.423; H -1.269 2.451 -4.788; H -0.977 3.320 -3.277; H -2.376 2.252 -3.424; H -0.841 -0.705 -4.840; H -1.991 -0.812 -3.500; H -0.382 -1.512 -3.333; H 1.863 2.147 -3.152; H 1.635 1.158 -4.597; H 2.113 0.402 -3.073; C -2.060 -2.134 2.682; Si -1.329 -0.437 2.931; C -2.548 0.710 3.751; C 0.244 -0.539 3.931; O -0.989 0.201 1.440; H -2.990 -2.076 2.112; H -1.371 -2.774 2.127; H -2.277 -2.614 3.639; H -2.823 0.346 4.744; H -2.125 1.711 3.863; H -3.460 0.796 3.157; H 0.049 -0.971 4.916; H 0.988 -1.163 3.432; H 0.680 0.451 4.083; C 3.700 0.860 2.345; Si 2.608 1.608 1.029; C 3.648 2.331 -0.341; C 1.495 2.921 1.757; O 1.694 0.388 0.393; H 3.105 0.415 3.145; H 4.353 1.614 2.790; H 4.333 0.077 1.921; H 3.021 2.799 -1.102; H 4.246 1.557 -0.827; H 4.331 3.091 0.047; H 0.854 2.507 2.539; H 2.079 3.734 2.194; H 0.846 3.351 0.989; C 0.317 -4.475 -1.002; Si 1.169 -2.904 -0.470; C 1.930 -3.101 1.224; C 2.481 -2.405 -1.702; O 0.001 -1.726 -0.415; H -0.465 -4.753 -0.292; H 1.025 -5.305 -1.068; H -0.150 -4.350 -1.982; H 1.180 -3.372 1.970; H 2.695 -3.881 1.221; H 2.401 -2.166 1.535; H 2.059 -2.275 -2.701; H 2.938 -1.461 -1.396; H 3.268 -3.159 -1.767"}}, {"species": "V(OSiMe3)3", "name": "tris(trimethylsiloxo)vanadium", "formula": "C9H27O3Si3V", "spin": "triplet", "⟨S²⟩_in_ωB97M-V": 2.008, "spins_tried": ["singlet", "triplet"], "electronic_energies_of_other_low_spins_over_this_one_kJ_per_mol": {"broken-symmetry singlet (a mixture of spins, with ⟨S²⟩ = 0.70 in ωB97M-V)": {"ωB97M-V": 20.6, "PBE0-D3(BJ)": 27.1, "r²SCAN-D4": 18.4, "ωB97M(2)": 18.8}}, "starts_relaxed": {"by the learned potential": 98, "by DFT, until clearly higher": 4}, "in_PBE0-D3(BJ)": {"bonds_to_the_centre": [{"ligand": "OSiMe3", "count": 2, "distances_Å": {"V–O": 1.792}, "bond_order": 0.85, "relaxed_force_constant_N_per_m": 242, "ligand's_intrinsic_charge_e": -0.46}, {"ligand": "OSiMe3", "count": 1, "distances_Å": {"V–O": 1.763}, "bond_order": 0.93, "relaxed_force_constant_N_per_m": 399, "ligand's_intrinsic_charge_e": -0.42}], "angles_degrees": {"O–V–O": [111, 122, 124]}, "centre's_charge_e": {"intrinsic": 1.36, "Bader": 1.85}, "centre's_intrinsic_spin_population": 2.04, "dipole_moment_D": 1.61, "highest_filled_level_eV": -6.0, "orbital_gap_eV": 4.29, "zero_point_energy_kJ_per_mol": 906.6, "entropy_at_298_K_J_per_mol_K": 792, "strongest_harmonic_infrared_bands_[cm⁻¹,km/mol]": [[863, 538], [886, 1238], [960, 1227], [1040, 196], [1273, 291]], "atoms_Å": "V 0.000 0.000 0.000; C -0.593 -2.897 -2.269; Si -1.422 -2.839 -0.590; C -3.260 -3.100 -0.772; C -0.682 -4.135 0.535; O -1.170 -1.355 0.080; H 0.484 -2.725 -2.186; H -1.005 -2.133 -2.932; H -0.736 -3.868 -2.749; H -3.699 -2.340 -1.421; H -3.478 -4.080 -1.204; H -3.757 -3.041 0.199; H 0.397 -3.998 0.634; H -1.120 -4.074 1.533; H -0.858 -5.142 0.149; C 3.104 -1.871 -0.169; Si 2.711 -0.959 1.422; C 4.046 0.297 1.776; C 2.559 -2.174 2.830; O 1.276 -0.168 1.255; H 3.146 -1.184 -1.019; H 4.070 -2.377 -0.105; H 2.349 -2.630 -0.386; H 3.816 0.862 2.682; H 4.139 1.008 0.952; H 5.017 -0.185 1.916; H 1.760 -2.893 2.638; H 3.488 -2.731 2.977; H 2.325 -1.656 3.763; C -0.920 1.326 -4.008; Si 0.524 1.680 -2.881; C 0.812 3.515 -2.727; C 2.060 0.809 -3.487; O 0.173 1.085 -1.379; H -1.097 0.251 -4.089; H -1.834 1.789 -3.629; H -0.739 1.712 -5.013; H 1.052 3.957 -3.697; H -0.076 4.018 -2.339; H 1.641 3.723 -2.048; H 1.898 -0.270 -3.542; H 2.901 0.992 -2.815; H 2.344 1.156 -4.484"}}, {"species": "OSiMe3", "name": "trimethylsiloxyl radical", "formula": "C3H9OSi", "smiles": "C[Si](C)(C)[O]", "spin": "doublet", "⟨S²⟩_in_ωB97M-V": 0.754}], "run_times": ["search over shapes, conformers and spins, with the learned potential OrbMol-v2, 3 runs (14 to 57 atoms): 21 to 493 s each on 4 vCPUs (AMD EPYC, Intel Xeon).", "PBE0-D3(BJ) relaxations and vibrations, in the DFT code (57 atoms): 4,175 s on 32 vCPUs (Intel Xeon).", "single points in four functionals, with PBE0's charges and bond orders, in the DFT code (57 atoms): 1,295 s on 32 vCPUs (Intel Xeon).", "PBE0-D3(BJ) relaxations and vibrations, in the DFT code (43 atoms): 14,968 s on 16 vCPUs (AMD EPYC).", "single points in four functionals, with PBE0's charges and bond orders, in the DFT code, 2 runs (43 atoms): 1,009 to 1,155 s each on 16 vCPUs (AMD EPYC).", "PBE0-D3(BJ) relaxations and vibrations, in the DFT code (14 atoms): 65 s on 4 vCPUs (AMD EPYC).", "single points in four functionals, with PBE0's charges and bond orders, in the DFT code (14 atoms): 90 s on 4 vCPUs (AMD EPYC).", "PBE0-D3(BJ) single points of the two unrelaxed fragments, in the DFT code (43 atoms): 68 s on 16 vCPUs (AMD EPYC)."]}